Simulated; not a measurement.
{"formula": "NiIrGe", "space_group": "Pnma", "property": "magnetic ground state among collinear orders", "method": {"name": "r²SCAN", "program": "dft", "known_error": "On metals of V to Ni other than oxides and halides in our tests, it told rightly whether a magnet has a net moment or is an antiferromagnet in 82 of 96, made strong magnets' net moments 14% too large on average, and gave moments to 13 of 22 that have no magnetic order. Its competing phases and elements may have used any of our builds. Put on one zero, their energies agreed within 0.13 meV per atom in nine of ten, but about one magnetic run in fifty ended in another state."}, "notes": ["The moments are spins alone, and a site's is that within a sphere whose radius is about 0.4 of its atom's shortest bond.", "The values with spin–orbit coupling rest on a further run, with no atom moved and the spins started along c. All the others leave it out.", "Moments that are too large can reverse the polarisation's sign, as they do in iron.", "In our tests r²SCAN made most magnetic metals' net moments too large, a few by over half. A weak moment can be several times too large, and even a large one may not be real."], "caution": "Some of these results are doubtful; see the notes after them.", "values": {"magnetic_order": "ferromagnetic", "kind_of_order_is_decided_in_this_method": false, "net_moment_μB_per_formula_unit": 0.35, "magnetisation_T": 0.11, "site_moments_μB": {"Ni": 0.28, "Ir": 0.09}, "spin_polarisation_at_fermi_level_percent": -29, "with_spin_orbit": {"sizes_of_spin_moments_μB": {"Ni": 0.23}, "net_spin_moment_μB_per_formula_unit": 0.29}, "without_it_on_the_same_k_points": {"sizes_of_spin_moments_μB": {"Ni": 0.32}, "net_spin_moment_μB_per_formula_unit": 0.42}, "list_of_orders": [{"order": "parallel spins", "energy_meV_per_magnetic_atom": 0}, {"order": "no moments", "energy_meV_per_magnetic_atom": 1.6}, {"order": "spins opposed in half of the Ni–Ni pairs at 2.65 Å", "energy_meV_per_magnetic_atom": 1.8}]}, "structure": {"cell": {"a": 5.2, "b": 3.937, "c": 7.637}, "sites": [["Ni", "4c", 0.038, 0.25, 0.216], ["Ir", "4c", 0.1834, 0.25, 0.5628], ["Ge", "4c", 0.195, 0.25, 0.888]], "relaxed_in": "r²SCAN", "starting_structure": "a calculated one from the Alexandria database"}, "ground_state": {"method": "r²SCAN", "program": "dft", "energy_above_hull_meV_per_atom": 71}, "notes_on_the_results": {"notes": ["By their coarse meshes of k-points, the list's energies can be several meV off.", "The polarisation is averaged over about 0.1 eV, and is negative since it favours the minority spin.", "The magnetic order is undecided, since the lowest states are too close to rank with confidence. One of them has opposed spins and no net moment, and the values are for another. DFT often gives a metal weak moments that the real one lacks, so this one's may not be real.", "This is the lowest state found from 12 collinear starts. The list's distances and energies, per Ni, are from rougher runs with fewer k-points, on the structure relaxed from parallel spins. With the full k-points, and relaxed only where that promised a gain, the best other state (spins opposed in half of the pairs at 2.65 Å) lies 2.2 meV per Ni higher."]}}